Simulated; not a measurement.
{"material": "amorphous Si₅₁Ta₃₁Hf₁₈ oxide", "nominal_atomic_percent": {"Hf": 5.71, "O": 68.3, "Si": 16.16, "Ta": 9.83}, "how_its_cells_were_made": "The learned potential PET-MAD-S 1.6 cooled 6 melts of about 102 atoms (starting temperature 4200 to 4500 K) at 93 to 98 K/ps, with its pressure corrected to DFT's, to 45% of their starting temperature, and then to 300 K in a few ps. VASP, in r²SCAN+rVV10 without spin, then relaxed each glass's atoms and volume at 0 K. Springs kept the hot anions from pairing. So fast a quench leaves more disorder than a real glass has, and the composition may really crystallise or unmix.", "cell": "Number 2 of 6. One cell's values scatter about the glass's.", "atoms_in_the_cell": {"Hf": 5, "O": 67, "Si": 16, "Ta": 10}, "structure": {"method": "A learned potential's quench, last relaxed in r²SCAN+rVV10 by our DFT code.", "cubic_cell_side_angstrom": 11.367, "positions_angstrom": {"Hf": [[6.64, 3.51, 5.51], [10.08, 6.85, 2.95], [8.63, 10.1, 2.24], [2.9, 3.93, 6.64], [5.72, 10.46, 3.84]], "O": [[10.46, 8.99, 8.47], [6.44, 1.1, 4.96], [4.0, 0.28, 3.79], [8.09, 0.53, 7.0], [9.13, 2.77, 8.74], [1.0, 3.49, 6.83], [6.41, 7.12, 5.07], [0.33, 1.01, 0.28], [3.04, 10.33, 11.33], [4.3, 1.58, 10.31], [4.64, 8.82, 4.16], [6.27, 8.97, 8.4], [9.18, 5.39, 8.5], [9.99, 8.7, 2.53], [9.87, 2.58, 6.21], [9.75, 5.53, 1.56], [4.16, 3.83, 2.46], [1.24, 4.44, 2.15], [6.93, 1.56, 9.57], [10.4, 0.4, 8.14], [5.89, 10.62, 10.49], [10.72, 10.32, 6.2], [8.53, 7.68, 9.72], [5.99, 10.39, 6.05], [8.3, 10.47, 9.31], [5.26, 3.77, 10.88], [6.87, 4.15, 8.93], [7.17, 0.42, 2.6], [4.34, 6.22, 3.69], [8.8, 6.42, 4.3], [5.49, 0.24, 7.92], [8.01, 9.55, 0.49], [7.52, 5.07, 6.15], [2.89, 1.27, 1.02], [5.92, 8.06, 11.12], [0.35, 1.29, 5.33], [8.64, 7.43, 6.71], [2.58, 5.71, 7.53], [1.41, 0.07, 2.93], [2.45, 4.68, 4.46], [7.41, 9.48, 3.67], [5.22, 9.98, 1.65], [2.85, 2.14, 5.45], [2.35, 10.46, 5.71], [1.81, 8.13, 6.9], [3.84, 9.56, 7.67], [1.32, 10.41, 8.09], [5.34, 1.51, 1.25], [0.02, 3.79, 4.38], [9.98, 2.86, 1.34], [3.7, 7.92, 1.02], [0.94, 9.37, 0.69], [2.61, 4.01, 0.06], [8.71, 4.29, 10.84], [2.21, 7.7, 9.48], [0.14, 6.59, 8.23], [1.48, 6.49, 0.48], [8.95, 0.64, 4.41], [6.31, 2.33, 7.05], [9.25, 1.06, 10.96], [11.36, 4.46, 11.17], [4.07, 3.28, 8.06], [6.01, 7.52, 2.34], [7.64, 2.98, 3.85], [0.44, 6.36, 3.77], [9.94, 0.26, 2.01], [4.76, 4.1, 5.13]], "Si": [[1.35, 4.85, 0.58], [7.63, 1.37, 3.78], [0.03, 2.88, 5.72], [3.98, 4.69, 3.8], [5.27, 8.38, 1.18], [8.47, 4.15, 9.24], [9.91, 4.3, 0.54], [10.19, 1.33, 0.87], [7.84, 6.55, 5.57], [11.08, 10.29, 7.81], [5.4, 7.45, 3.86], [1.7, 6.96, 8.04], [6.47, 0.67, 6.64], [2.35, 9.63, 7.09], [5.39, 9.99, 7.57], [0.99, 4.86, 3.68]], "Ta": [[5.52, 2.8, 9.19], [9.66, 7.2, 8.28], [1.58, 11.26, 1.08], [2.18, 8.17, 11.33], [9.86, 0.65, 6.04], [8.67, 0.95, 9.21], [2.38, 0.57, 4.59], [4.11, 2.91, 0.71], [7.28, 9.08, 10.15], [4.7, 0.06, 0.17]]}}, "density": {"method": "The volume that VASP's r²SCAN+rVV10 gave after the learned potential's quench.", "known_error": "It was 4% from the measured density (root mean square) in 45 oxide glasses and dense films.", "g_per_cm3": 4.78}, "thermal_conductivity": {"method": "Calculated by the harmonic theory of Allen and Feldman, in r²SCAN+rVV10 without spin, by our plane-wave PAW DFT code. That relaxed the cell's atoms again at its volume, to 0.003 eV/Å, and found its force constants by perturbation theory, at 500 eV and Γ. They were interpolated to 4×4×4 wavevectors, with the long-ranged forces of the Born charges. A mode's diffusivity sums its couplings to the others by the heat flux, and we gave that sum's delta function a Gaussian's standard deviation of 1.3 meV, which is four spacings of the lower half of the modes. The modes have Bose–Einstein statistics, and the structure is frozen at every temperature. Anharmonicity, the long free paths of sound waves, any electrons' heat and a film's interfaces are left out.", "known_error": "It usually reads low, and it failed its check on films. For about 55 bulk oxide glasses at room temperature, it gave a median 0.8 of the measured value, and 0.65 to 1.1 for eight in ten. About a quarter of those were measured as diffusivities, which we multiplied by our own heat capacities. For 19 oxide and nitride films the median was 0.8 too, but that range was 0.5 to 1.6, and it predicted the changes between one laboratory's films no better than assuming none. In–Zn and In–Ga–Zn oxides read 0.45 to 0.75, and no oxide of Hf or Zr could be checked. Other temperatures are nearly unchecked, and the cold values can be much lower still, as Si₃N₄'s was at 100 K.", "at_300_k_w_per_m_k": 0.546, "along_x_y_and_z_at_300_k_w_per_m_k": [0.557, 0.561, 0.519], "by_temperature_w_per_m_k": {"100 K": 0.307, "150 K": 0.398, "200 K": 0.461, "250 K": 0.508, "300 K": 0.546, "400 K": 0.599, "500 K": 0.633, "600 K": 0.655}}, "dielectric_response": {"method": "Perturbation theory in r²SCAN+rVV10 by our DFT code, on a shifted 2×2×2 mesh, with the ions' part from the harmonic modes at Γ. One soft mode can dominate that part in a cell.", "known_error": "These weren't themselves checked against measurements. In 356 oxide cells both constants were a median 2% above those of a method in VASP, whose static constant erred by about 25% against measured oxides. That one was 1.6 to 1.8 times too high for five of nine films with much La or Zr, and only 0.4 to 0.6 of the four highest measured constants, those of Nb₂O₅, SrTa₂O₆, LaLuO₃ and a bismuth borate.", "electronic_dielectric_constant": 2.96, "static_dielectric_constant": 8.09, "mean_born_charges_e": {"Hf": 4.54, "O": -2.0, "Si": 3.58, "Ta": 5.42}}, "run_times": ["r²SCAN+rVV10 relaxation, perturbation theory with a field and Allen–Feldman sums in our DFT code (98 atoms): 634 s on 16 vCPUs (AMD EPYC)."]}